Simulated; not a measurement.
{"formula": "SrGaTeO5", "space_group": "C2/c", "property": "relaxed structure and formation energy", "method": {"name": "r²SCAN", "program": "dft", "known_error": "On oxides and halides in our tests, it missed measured formation enthalpies by 0.07 eV per atom and volumes by 1% on average. Its competing phases and elements may have used any of our builds. Put on one zero, their energies agreed within 0.13 meV per atom in nine of ten, but about one magnetic run in fifty ended in another state."}, "notes": ["A learned potential took the relaxation's first steps, and DFT finished it. No distortion of lower symmetry was looked for, except any that an order of spins or orbitals brings, so the crystal may be unstable against one.", "The values with spin–orbit coupling rest on a further run, with no atom moved. All the others leave it out.", "The hull is built from a list of measured and predicted phases of these elements, in the same method. Most of those were relaxed by a learned potential and then loosely by DFT, which in a few left the potential's cell as it was.", "The states at the Fermi level are averaged over about 0.1 eV.", "A label such as O1 counts that element's sites, in the structure's order.", "Our list of phases has no other structure of this formula, so none was compared."], "caution": "Some of these results are doubtful; see the notes after them.", "structure": {"cell": {"a": 6.968, "b": 9.372, "c": 7.594, "beta": 114.24}, "sites": [["Sr", "4e", 0, 0.3333, 0.25], ["Ga", "4e", 0, 0.6873, 0.25], ["Te", "4a", 0, 0, 0], ["O", "4e", 0, 0.0645, 0.25], ["O", "8f", 0.1003, 0.204, 0.6021], ["O", "8f", 0.1925, 0.4405, 0.9185]], "relaxed_in": "r²SCAN", "before_relaxation": {"source": "a calculated one from the Alexandria database", "space_group": "C2/c", "cell": {"a": 7.08, "b": 9.474, "c": 7.691, "beta": 114.75}, "sites": [["Sr", "4e", 0, 0.3324, 0.25], ["Ga", "4e", 0, 0.6875, 0.25], ["Te", "4a", 0, 0, 0], ["O", "4e", 0, 0.0645, 0.25], ["O", "8f", 0.0996, 0.2047, 0.6013], ["O", "8f", 0.1925, 0.4425, 0.9157]]}}, "values": {"formation_energy_eV_per_atom": -1.933, "energy_above_hull_meV_per_atom": 115, "cohesive_energy_eV_per_atom": 4.57, "band_gap_eV": 0.0, "states_at_fermi_level_per_eV_per_atom": 0.08, "unenhanced_sommerfeld_coefficient_mJ_per_K2_per_mol_of_atoms": 0.2, "density_g_per_cm3": 5.36, "volume_Å3_per_atom": 14.13, "magnetic_order": "none", "formation_energy_with_spin_orbit_eV_per_atom": -1.923, "band_gap_with_spin_orbit_eV": 0.0, "states_at_fermi_level_with_spin_orbit_per_eV_per_atom": 0.08, "dimensions_of_bonding": 3, "is_polar": false, "nearest_neighbours_Å": {"Ga–O": 1.85, "Te–O": 1.99, "Sr–O": 2.52}, "neighbours": {"Sr": "9 O (7 at 2.52 to 2.75 and 2 at 3.45 Å) and 1 Ga at 3.32 Å [2 more O at 3.88 Å]", "Ga": "4 O (2 at 1.85 and 2 at 1.86 Å) [GaO₄ tetrahedron, angles 100 to 115°]", "Te": "6 O (2 at 1.99, 2 at 2.05 and 2 at 2.07 Å) [TeO₆ octahedron, angles 87 to 93°]", "O1": "2 Te at 1.99 Å (145° apart) and 1 Sr at 2.52 Å", "O2": "1 Ga at 1.85 Å, 1 Te at 2.07 Å (Ga–O–Te 125°) and 2 Sr at 2.56 and 2.75 Å", "O3": "1 Ga at 1.86 Å, 1 Te at 2.05 Å (Ga–O–Te 139°) and 2 Sr at 2.55 and 3.45 Å"}, "shortest_distances_of_other_pairs_Å": {"Sr–Te": 3.57}, "lowest_mixture_of_other_formulas": [{"formula": "SrTeO4", "space_group": "Pbcn", "share_of_atoms": 0.328, "formation_energy_eV_per_atom": -1.962, "structure_is_from": "the Materials Project"}, {"formula": "Ga2O3", "space_group": "C2/m", "share_of_atoms": 0.312, "formation_energy_eV_per_atom": -2.087, "structure_is_from": "the Materials Project"}, {"formula": "Sr3Te4O11", "space_group": "P-1", "share_of_atoms": 0.281, "formation_energy_eV_per_atom": -1.963, "structure_is_from": "the Materials Project"}, {"formula": "Sr3TeO6", "space_group": "P-1", "share_of_atoms": 0.078, "formation_energy_eV_per_atom": -2.558, "structure_is_from": "the Materials Project"}], "energy_above_that_mixture_meV_per_atom": 115}, "notes_on_the_results": {"notes": ["Through its 9 O, Sr shares edges with 4 Sr, 3 Ga and 4 Te, and corners with 2 Ga and 2 Te. Through its 4 O, Ga shares edges with 3 Sr, and corners with 2 Sr and 4 Te. Through its 6 O, Te shares edges with 4 Sr, and corners with 2 Sr, 4 Ga and 2 Te (Te–O–Te 145°).", "The formation energy is relative to fcc Sr (ferromagnetic in r²SCAN, unlike the real metal; the moments lower that metal by about 8 meV per Sr atom), α-Ga, trigonal Te and O₂ molecules.", "No moments survive from a start with parallel spins.", "It has no gap, as the valence and conduction bands overlap, by at least 0.55 eV.", "With spin–orbit coupling it has no gap, as the valence and conduction bands overlap by at least 0.55 eV. Without it there is none, as they overlap by at least 0.55 eV. The two overlaps come from different k-points, so a change in them needn't all be the coupling's.", "By the formula's charges, its Te has a partly filled s shell, so in the real crystal those ions may split into two valences and open a gap. In our tests BaBiO₃, SrBiO₃ and BiO₂ were metals with one Bi site, but had gaps in lower forms with two."]}, "run_times": {"relaxation_and_ground_state": ["The learned potential PET-MAD, first guess at the structure, which DFT may not use (16 atoms): 12 s on 4 vCPUs (AMD EPYC).", "r²SCAN single point, 2 runs (16 atoms): 10 s (84 k-points, light settings) and 14 s (45 k-points, spin-polarised) on 4 vCPUs (AMD EPYC).", "r²SCAN single point, 2 runs (16 atoms): 6 s (84 k-points, spin-polarised, light settings) and 15 s (420 k-points) on 16 vCPUs (AMD EPYC).", "r²SCAN relaxation, 2 runs (16 atoms): 12 s (180 k-points, 3 steps) and 13 s (84 k-points, 6 steps) on 16 vCPUs (AMD EPYC).", "r²SCAN single point with band energies, 2 runs (16 atoms, 245 k-points): 10 s (bands at 10 k-points) and 15 s (bands at 336 k-points) on 16 vCPUs (AMD EPYC).", "r²SCAN single point with density of states (16 atoms, 84 k-points, 672-point k-mesh for the density of states): 16 s on 16 vCPUs (AMD EPYC).", "r²SCAN+SOC single point with density of states (16 atoms, 84 k-points, 672-point k-mesh for the density of states): 51 s on 16 vCPUs (AMD EPYC).", "r²SCAN+SOC single point with band energies (16 atoms, 84 k-points, bands at 12 k-points): 13 s on 16 vCPUs (AMD EPYC).", "Together these used 43 vCPU-minutes."]}}